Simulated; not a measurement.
{"formula": "Ba2SI2", "space_group": "R-3m", "property": "refractive index and optical absorption", "method": {"name": "r²SCAN+rVV10 by independent particles, moved to HSE06's gap, without excitons, local fields, phonons or spin–orbit coupling", "program": "dft", "known_error": "In our tests on 54 crystals with direct gaps over 1.2 eV, it missed the refractive index measured below the gap by 3% on average, while Abbe numbers were about a quarter too high, and absorption near the edge was often only half the measured."}, "notes": ["Local fields would lower the index and the absorption most for light polarised perpendicular to its layers. In our tests on four layered semiconductors, that index less the one within the layers was 0.2 to 0.6 too high, so a large birefringence may be half the real one, and a small one many times too small or of the wrong sign.", "The onsets share the error of HSE06's gap. In our tests on 150 semiconductors to which it gave 1 to 4 eV, HSE06 missed the measured gap by 0.3 eV on average, and was up to about 1 eV too narrow in ionic ones.", "Coordinates of k are in the reciprocal axes of the conventional cell.", "The remaining notes are on the crystal's structure and ground state.", "The gap in r²SCAN+rVV10 is typically 20 to 30% too narrow, by our tests.", "With spin–orbit coupling a gap in r²SCAN+rVV10 is usually too narrow, so it needn't be nearer the real one than the gap without."], "caution": "Some of these results are doubtful; see the notes after them.", "structure": {"cell": {"a": 4.747, "c": 32.587}, "sites": [["Ba", "6c", 0, 0, 0.3874], ["S", "3a", 0, 0, 0], ["I", "6c", 0, 0, 0.2176]], "relaxed_in": "r²SCAN+rVV10", "starting_structure": "a calculated one from the Alexandria database"}, "values": {"refractive_index_at_long_wavelengths": 1.97, "electronic_permittivity": 3.86, "refractive_index_at_589_nm": 2.03, "refractive_index_at_589_nm_by_polarisation": {"across c": 2.04, "along c": 2.03}, "birefringence_at_long_wavelengths": 0.005, "birefringence_at_589_nm": 0.005, "abbe_number": 19, "onset_of_direct_absorption_at_1_per_μm_eV": 3.9, "onset_above_band_gap_eV": 0.28, "onset_of_direct_absorption_at_10_per_μm_eV": 4.04, "direct_absorption_at_589_nm_per_μm": 0, "efficiency_of_an_ideal_solar_cell_0.5_μm_thick_by_direct_absorption_percent": 0.1}, "ground_state": {"method": "r²SCAN+rVV10", "program": "dft", "energy_above_hull_meV_per_atom": 99, "magnetic_order": "none"}, "notes_on_the_results": {"notes": ["Every transition is moved up by 0.61 eV, which makes the least direct gap 3.90 eV, as in HSE06. The band gap in HSE06 is 3.61 eV, and without phonons nothing is absorbed between the two.", "The transition across r²SCAN+rVV10's least direct gap, at the zone-boundary point k = (0.5, 0, 0.5), is allowed: its Kane energy 2|p|²/m is 1.03 eV, as a mean over polarisations (0.46 across c and 2.2 along c).", "The polarisations' onsets lie close together: their spread, from where one reaches 1 per μm to where all do, is 0.02 eV.", "Up to 11 eV, the mean ε₂, smoothed by 0.1 eV, has peaks of 2.1 at 4.7 eV and 7.3 at 7.5 eV.", "Spin–orbit coupling, which is left out, narrows the least direct gap by 0.24 eV, and may move the onsets by as much."]}, "run_times": {"this_property": ["HSE06 single point (5 atoms, 32 k-points): 16 s on 16 vCPUs (Intel Xeon).", "r²SCAN+rVV10 single point with independent-particle optics (5 atoms, 100 k-points, 76 bands, k·p interpolation between the k-points): 40 s on 4 vCPUs (Intel Xeon).", "r²SCAN+rVV10 single point with independent-particle optics (5 atoms, 100 k-points, 1 k-point for the optics, 25 empty bands): 28 s on 4 vCPUs (Intel Xeon).", "Together these used 8.8 vCPU-minutes."]}}